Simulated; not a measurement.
{"formula": "LaIr3Si7", "space_group": "R-3c", "property": "surface energy and band edges", "of": {"face": "(1 0 -1 1)", "termination": "half a plane of IrSi, with Si at 0.48 Å beneath it as cut"}, "method": {"name": "r²SCAN on a slab", "program": "dft"}, "notes": ["The cut leaves half of one plane on each side, and a face that ends in a whole plane can have very different values.", "The slab is bare and stoichiometric. A learned potential (PET-OMat) chose its cut and starting positions, from which r²SCAN relaxed it.", "The values leave out spin–orbit coupling.", "The remaining notes are on the crystal's structure and ground state.", "In an intermetallic compound, boride, carbide or silicide of a transition metal, the gap in r²SCAN can be too wide as well as too narrow."], "caution": "Some of these results are doubtful; see the notes after them.", "structure": {"cell": {"a": 7.682, "c": 20.334}, "sites": [["La", "6b", 0, 0, 0], ["Ir", "18e", 0.3172, 0, 0.25], ["Si", "6a", 0, 0, 0.25], ["Si", "36f", 0.0111, 0.1991, 0.1382]], "relaxed_in": "r²SCAN", "starting_structure": "a calculated one from the Alexandria database", "slab": {"atoms": 88, "thickness_A": 12.6, "surface_cell": {"a": 7.68, "b": 14.26, "gamma": 90.0}}}, "values": {"surface_energy_J_per_m2": null, "ionisation_energy_eV": null, "electron_affinity_eV": null}, "ground_state": {"method": "r²SCAN", "program": "dft", "energy_above_hull_meV_per_atom": 25, "magnetic_order": "none"}, "notes_on_the_results": {"notes": ["More than 3.5 Å below the face, neighbouring atoms move 0.8 Å against each other as the slab relaxes, so it may no longer be a piece of this crystal. So its figures are unreliable, and none is given as a value.", "The cut breaks 14.6 Ir–Si (2.44 to 2.55 Å), 11.0 La–Si (3.18 to 3.24 Å) and 7.3 Si–Si (2.58 Å) bonds per nm², besides 5.5 La–Ir (3.12 Å) contacts, for the two new faces together."], "on_the_method": {"known_error": "None applies, since it gives no value."}}, "run_times": {"this_property": ["The learned potential PET-OMat, first guess at the structure, which DFT may not use (22 atoms): 8 s on 4 vCPUs (Intel Xeon).", "The learned potential PET-OMat, screening and relaxations of candidate slabs, 3 runs (at most 128 atoms): from 95 s (1 face) to 7.3 min (14 faces) on 16 vCPUs (AMD EPYC), summing to 11 min.", "r²SCAN single point, 30 runs: from 16 s (44 atoms, 9 k-points, cell with vacuum) to 12 min (132 atoms, 35 k-points, cell with vacuum) on 16 vCPUs, summing to 96 min.", "r²SCAN single point, 2 runs (22 atoms): 15 s (80 k-points) and 49 s (96 k-points) on 4 vCPUs (Intel Xeon).", "r²SCAN relaxation in a fixed cell, 17 runs (cell with vacuum): from 15 s (44 atoms, 9 k-points, 6 steps) to 8.9 min (132 atoms, 15 k-points, 8 steps) on 16 vCPUs, summing to 42 min.", "HSE06 single point with band energies (22 atoms, 4×4×4 k-mesh, bands at 2 k-points): 87 s on 16 vCPUs (Intel Xeon).", "r²SCAN single point with band energies (22 atoms, 4×4×4 k-mesh, bands at 1 k-point): 17 s on 4 vCPUs (Intel Xeon).", "HSE06 single point, 5 runs (cell with vacuum): from 2.5 min (44 atoms, 9 k-points) to 14 min (88 atoms, 6 k-points) on 16 vCPUs (Intel Xeon), summing to 38 min.", "Together these used 50 vCPU-hours.", "These runs were for 6 cuts of its faces together."]}}